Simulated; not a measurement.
{"material": "amorphous SiO₂/largely crystalline HfO₂ with an oxide layer of 75% Ce and 25% Ga", "family": "dipole layers between amorphous silica and largely crystalline hafnia", "design": {"dopant": "Ce", "codopant": "Ga", "share": 25}, "added_cations_1e14_per_cm2": {"Ce": 5.44, "Ga": 1.81}, "method": "Learned potentials made this structure. NEP89 quenched the two films, and PET-MAD relaxed them, and then, with every mass set to 25 u, melted the middle of the stack at 5000 K, held it at 3200 K for 4.5 ps, cooled it to 1400 K in 9 ps and then to 100 K, and relaxed it. r²SCAN at 500 eV (PAW, Γ point, dipole correction) then relaxed it for up to 12 steps, towards 0.12 eV/Å. Atoms tagged 0 stayed where the potentials put them, and those tagged 2 moved as one body. The undoped stacks' and crystalline oxides' values were calculated beforehand in the DFT code, with the same PAW files. A threshold shift is the vacuum step of a blank, which is the same stack with a layer of HfO₂, less this stack's.", "check_against_measurements": "This method missed its check: for six elements, differences between mean shifts were 0.32 V off, where 0.25 was allowed and predicting no change gives 0.44. That supports a large change's direction, and not its size. The other quantities are unchecked. No measured shift was compared for Ce. No measured shift was compared for Ga.", "limits": "There is no silicon channel, gate metal or fixed charge, and the layer was put at the interface by hand. The potentials have no explicit long-range electrostatics. PET-MAD's energies favour large dipoles more than r²SCAN's do, so it probably exaggerates differences between layers. The slab's free faces can set its gap. The melt's height is fixed by an assumed volume for each oxide, which the added thickness mostly repeats.", "note": "This is one small glass. Its step scatters from glass to glass by 0.6 to 1.2 V, depending on the layer, so only the mean of many is a prediction. A state's shares are as the DFT code divides it among the atoms, and another division would give other shares.", "zero_of_the_shifts": "The blank only adds HfO₂ to HfO₂, which should shift nothing, yet its vacuum step lies 0.26 ± 0.05 V from that of the stack with no layer, for an unknown cause. So the zero of these shifts is unsure by about that much, and those from the blank were mostly more negative than the measured ones.", "threshold_shift_of_all_cells_V": {"mean": -0.463, "standard_error": 0.065, "cells": 123, "mean_from_the_stack_with_no_layer": -0.201}, "r2SCAN": {"vacuum_step_hafnia_less_silica_eV": -2.048, "slab_gap_eV": 1.855, "highest_filled_state_shares": {"O": 0.93, "Si": 0.02, "Hf": 0.0, "Ce": 0.04, "Ga": 0.0}, "lowest_empty_state_shares": {"O": 0.03, "Si": 0.0, "Hf": 0.0, "Ce": 0.97, "Ga": 0.0}, "threshold_shift_V": 1.08, "largest_force_left_eV_per_angstrom": 0.116, "dopants": {"Ce": {"effective_coordination_number": 4.35, "oxygen_bond_angstrom": 2.188, "share_of_its_oxygens_on_Si": 0.57, "share_of_its_oxygens_on_Hf": 0.39}, "Ga": {"effective_coordination_number": 4.01, "oxygen_bond_angstrom": 1.856, "share_of_its_oxygens_on_Si": 0.56, "share_of_its_oxygens_on_Hf": 0.33}}, "Si_O_Si_bridges": 40, "oxygens_on_one_Si": 16, "O_O_bonds": 0}, "structure_from_the_learned_potentials": {"cell_angstrom": [10.5, 10.5, 29.0], "elements": "O O O Si O O Si O O Si Si Si O O Si Si O Si O Si O Si Si Si O O Si O Si O O O Si Si O O Si O O Si O O Si O O O O O O O O O O Si O Si Si O O Si O O O O O O O O Si O O O O Hf Hf O O O O O O O O Hf Hf O O Hf O O O Hf O O O O Hf Hf O O O O Hf O Hf O O O Hf O Hf Hf O O O O O Hf Hf Hf O O O Hf Hf O O Hf O Hf O O O Hf O Hf O O O O Hf O Hf O Ce Ga Ce Ce O Ce O O O O O O O O O Ce O O O Ce O Ga O", "tags": "01101111001111000100001000001101110101111011110100001100111001111000101021211221222121121211111111222211122221221211122112212211122222112112221111111111111111111111111", "positions_angstrom": [[9.99, 1.163, 5.234], [9.464, 1.352, 10.701], [4.465, 5.636, 19.737], [6.334, 0.602, 7.024], [10.092, 8.331, 9.204], [7.989, 3.528, 9.66], [8.587, 4.122, 13.435], [9.796, 4.294, 14.542], [8.33, 4.993, 7.726], [7.31, 4.896, 8.99], [1.301, 2.684, 8.573], [5.732, 9.592, 9.091], [8.722, 9.417, 11.706], [0.997, 3.085, 10.115], [10.016, 8.405, 7.614], [2.273, 7.023, 6.844], [2.165, 5.665, 5.946], [6.589, 5.684, 11.83], [5.89, 4.426, 8.31], [10.462, 2.546, 6.023], [2.137, 4.033, 8.015], [7.879, 7.685, 5.8], [4.36, 3.629, 12.595], [8.198, 4.75, 6.11], [9.816, 9.944, 7.114], [5.176, 10.099, 6.472], [4.969, 8.501, 6.694], [7.59, 0.715, 6.005], [8.424, 2.607, 10.891], [7.112, 5.89, 10.258], [8.616, 7.689, 7.238], [7.096, 1.866, 11.478], [1.52, 3.489, 11.622], [1.223, 6.547, 12.2], [2.608, 6.528, 8.369], [9.157, 3.533, 12.014], [9.007, 10.452, 5.789], [2.214, 1.326, 8.427], [3.145, 3.686, 11.529], [9.643, 0.257, 11.891], [6.064, 9.102, 10.577], [3.49, 7.952, 6.249], [3.983, 4.84, 15.542], [7.748, 5.437, 12.944], [0.61, 10.017, 11.887], [4.474, 9.296, 12.696], [8.546, 9.016, 5.037], [1.0, 4.959, 12.077], [6.987, 0.029, 8.389], [0.841, 7.789, 6.893], [8.214, 6.169, 5.267], [1.482, 3.083, 5.662], [5.609, 4.392, 11.888], [5.035, 8.284, 11.576], [6.249, 7.796, 5.956], [5.566, 3.624, 6.911], [2.654, 7.601, 9.626], [5.822, 7.038, 12.25], [2.384, 9.141, 9.091], [2.477, 4.132, 6.43], [10.492, 2.224, 7.606], [7.551, 7.827, 14.258], [3.937, 7.592, 10.596], [4.533, 0.171, 9.021], [4.027, 4.321, 14.008], [5.664, 2.043, 7.224], [4.088, 3.887, 6.283], [4.992, 8.235, 8.283], [2.943, 0.169, 9.274], [6.736, 4.058, 5.863], [1.462, 7.174, 10.668], [9.41, 3.754, 5.68], [3.575, 0.408, 21.949], [8.31, 2.576, 18.736], [2.163, 5.665, 22.434], [0.145, 7.289, 15.227], [6.787, 3.989, 18.482], [8.784, 2.166, 23.914], [8.785, 9.162, 23.915], [9.005, 7.427, 19.251], [1.048, 0.415, 22.149], [6.299, 3.916, 22.149], [0.726, 9.166, 23.961], [0.619, 0.501, 19.9], [10.079, 0.414, 23.541], [6.46, 0.677, 15.262], [6.466, 7.38, 18.332], [2.164, 9.165, 22.434], [4.467, 2.245, 19.321], [8.784, 5.666, 23.916], [9.875, 2.178, 19.909], [5.465, 3.956, 20.013], [2.609, 9.979, 14.55], [9.163, 0.714, 13.406], [6.917, 5.701, 20.416], [5.248, 8.721, 15.991], [0.436, 7.395, 19.846], [5.462, 0.348, 19.995], [8.827, 7.409, 21.957], [3.534, 9.163, 23.907], [8.827, 0.41, 21.958], [0.725, 2.166, 23.962], [8.001, 9.141, 18.528], [1.277, 5.672, 20.423], [6.748, 7.315, 15.981], [6.3, 0.417, 22.149], [3.574, 3.912, 21.951], [1.046, 3.915, 22.146], [4.827, 7.415, 23.536], [4.106, 3.668, 16.636], [7.415, 9.166, 22.442], [2.162, 2.166, 22.434], [6.943, 9.222, 20.362], [5.973, 2.165, 23.962], [2.464, 8.462, 16.611], [0.798, 6.843, 18.024], [8.908, 2.079, 16.96], [4.826, 0.414, 23.534], [10.079, 3.914, 23.54], [7.922, 5.786, 18.584], [1.856, 2.205, 20.389], [1.049, 7.414, 22.148], [6.3, 7.416, 22.151], [3.011, 2.401, 17.701], [4.827, 3.915, 23.535], [5.974, 5.665, 23.963], [1.702, 0.697, 18.294], [1.854, 10.34, 16.429], [8.083, 8.798, 16.591], [7.414, 2.166, 22.441], [3.532, 2.163, 23.905], [3.534, 5.666, 23.906], [0.727, 5.664, 23.961], [10.079, 7.414, 23.54], [4.454, 9.162, 19.799], [0.684, 3.806, 19.85], [3.576, 7.411, 21.95], [6.944, 2.081, 20.307], [8.185, 5.98, 16.655], [8.824, 3.913, 21.958], [7.414, 5.666, 22.443], [5.974, 9.167, 23.962], [5.375, 7.4, 20.071], [1.592, 3.809, 18.131], [3.388, 7.823, 14.92], [5.464, 10.442, 16.587], [2.697, 0.569, 12.785], [6.644, 1.084, 13.332], [3.829, 0.693, 16.866], [10.06, 2.007, 15.198], [10.488, 10.31, 15.639], [6.445, 0.154, 18.22], [7.672, 2.942, 14.085], [9.405, 4.407, 18.84], [5.096, 6.051, 15.622], [1.361, 9.113, 20.323], [2.405, 7.026, 13.166], [4.59, 2.046, 12.955], [1.251, 2.323, 12.735], [9.35, 8.729, 14.387], [1.588, 1.964, 15.986], [10.295, 7.314, 12.459], [9.547, 10.209, 18.962], [0.415, 5.65, 16.381], [2.851, 0.64, 10.8], [10.174, 8.437, 10.969], [2.555, 5.636, 15.71]]}, "structure_after_r2SCAN": {"cell_angstrom": [10.5, 10.5, 29.0], "elements": "O O O Si O O Si O O Si Si Si O O Si Si O Si O Si O Si Si Si O O Si O Si O O O Si Si O O Si O O Si O O Si O O O O O O O O O O Si O Si Si O O Si O O O O O O O O Si O O O O Hf Hf O O O O O O O O Hf Hf O O Hf O O O Hf O O O O Hf Hf O O O O Hf O Hf O O O Hf O Hf Hf O O O O O Hf Hf Hf O O O Hf Hf O O Hf O Hf O O O Hf O Hf O O O O Hf O Hf O Ce Ga Ce Ce O Ce O O O O O O O O O Ce O O O Ce O Ga O", "tags": "01101111001111000100001000001101110101111011110100001100111001111000101021211221222121121211111111222211122221221211122112212211122222112112221111111111111111111111111", "positions_angstrom": [[9.99, 1.163, 5.234], [9.312, 1.285, 10.672], [3.97, 5.558, 19.534], [6.334, 0.602, 7.024], [10.08, 8.337, 9.192], [7.959, 3.51, 9.635], [8.351, 4.013, 13.414], [9.542, 4.204, 14.545], [8.33, 4.993, 7.726], [7.31, 4.896, 8.99], [1.3, 2.675, 8.543], [5.731, 9.588, 9.087], [8.616, 9.291, 11.629], [0.883, 3.025, 10.063], [10.016, 8.405, 7.614], [2.273, 7.023, 6.844], [2.165, 5.665, 5.946], [6.439, 5.658, 11.808], [5.89, 4.426, 8.31], [10.462, 2.546, 6.023], [2.137, 4.033, 8.015], [7.879, 7.685, 5.8], [4.212, 3.57, 12.53], [8.198, 4.75, 6.11], [9.816, 9.944, 7.114], [5.176, 10.099, 6.472], [4.969, 8.501, 6.694], [7.59, 0.715, 6.005], [8.277, 2.543, 10.858], [7.064, 5.859, 10.281], [8.616, 7.689, 7.238], [6.917, 1.82, 11.376], [1.408, 3.423, 11.554], [1.137, 6.456, 12.115], [2.608, 6.528, 8.369], [8.976, 3.446, 12.022], [9.007, 10.452, 5.789], [2.247, 1.343, 8.402], [3.022, 3.637, 11.443], [9.479, 0.166, 11.825], [6.069, 9.082, 10.571], [3.49, 7.952, 6.249], [3.699, 4.73, 15.474], [7.544, 5.36, 12.976], [0.467, 9.973, 11.87], [4.5, 9.438, 12.649], [8.546, 9.016, 5.037], [0.85, 4.883, 11.994], [6.987, 0.029, 8.389], [0.841, 7.789, 6.893], [8.214, 6.169, 5.267], [1.482, 3.083, 5.662], [5.447, 4.375, 11.856], [4.983, 8.335, 11.565], [6.249, 7.796, 5.956], [5.566, 3.624, 6.911], [2.596, 7.625, 9.597], [5.675, 7.018, 12.213], [2.326, 9.141, 9.011], [2.477, 4.132, 6.43], [10.492, 2.224, 7.606], [7.309, 7.862, 14.12], [3.84, 7.711, 10.605], [4.513, 0.151, 9.078], [3.795, 4.205, 13.951], [5.664, 2.043, 7.224], [4.088, 3.887, 6.283], [4.992, 8.235, 8.283], [2.912, 0.154, 9.256], [6.736, 4.058, 5.863], [1.398, 7.139, 10.616], [9.41, 3.754, 5.68], [2.985, 0.33, 21.796], [7.824, 2.489, 18.64], [1.573, 5.586, 22.281], [0.015, 7.19, 15.127], [6.32, 3.913, 18.33], [8.194, 2.088, 23.761], [8.196, 9.084, 23.762], [8.537, 7.328, 19.119], [0.458, 0.337, 21.996], [5.709, 3.838, 21.996], [0.136, 9.087, 23.808], [0.152, 0.427, 19.744], [9.489, 0.336, 23.388], [6.143, 0.592, 15.123], [6.018, 7.296, 18.156], [1.574, 9.086, 22.282], [3.977, 2.148, 19.173], [8.194, 5.588, 23.763], [9.391, 2.102, 19.803], [4.973, 3.89, 19.833], [2.154, 9.719, 14.44], [8.938, 0.578, 13.326], [6.4, 5.627, 20.253], [4.896, 8.65, 15.835], [-0.04, 7.324, 19.693], [4.952, 0.267, 19.821], [8.237, 7.331, 21.804], [2.944, 9.084, 23.754], [8.237, 0.332, 21.805], [0.135, 2.087, 23.809], [7.536, 9.052, 18.414], [0.789, 5.59, 20.263], [6.43, 7.287, 15.803], [5.71, 0.339, 21.996], [2.984, 3.834, 21.798], [0.456, 3.836, 21.993], [4.237, 7.336, 23.383], [3.767, 3.563, 16.578], [6.825, 9.088, 22.289], [1.572, 2.088, 22.281], [6.418, 9.122, 20.212], [5.383, 2.087, 23.809], [2.148, 8.415, 16.71], [0.35, 6.758, 17.897], [8.495, 1.988, 16.906], [4.237, 0.336, 23.382], [9.489, 3.836, 23.387], [7.448, 5.702, 18.426], [1.358, 2.144, 20.226], [0.459, 7.336, 21.995], [5.71, 7.338, 21.998], [2.56, 2.317, 17.544], [4.237, 3.836, 23.382], [5.384, 5.586, 23.81], [1.262, 0.627, 18.153], [1.495, 10.221, 16.326], [7.73, 8.713, 16.498], [6.824, 2.088, 22.288], [2.942, 2.085, 23.752], [2.944, 5.588, 23.753], [0.137, 5.585, 23.808], [9.489, 7.336, 23.387], [3.958, 9.084, 19.602], [0.195, 3.732, 19.684], [2.986, 7.332, 21.796], [6.422, 2.002, 20.165], [7.813, 5.921, 16.508], [8.234, 3.835, 21.805], [6.824, 5.587, 22.29], [5.384, 9.089, 23.809], [4.879, 7.325, 19.868], [1.099, 3.727, 17.932], [2.976, 7.648, 14.999], [5.083, 10.389, 16.406], [2.526, 0.507, 12.782], [6.391, 0.885, 13.159], [3.432, 0.629, 16.68], [9.634, 1.859, 15.141], [10.101, 10.189, 15.609], [5.997, 0.082, 18.075], [7.497, 2.785, 14.045], [8.928, 4.327, 18.718], [4.78, 5.965, 15.574], [0.879, 9.043, 20.178], [2.335, 6.89, 13.075], [4.442, 1.986, 12.871], [1.135, 2.261, 12.664], [9.181, 8.604, 14.25], [1.223, 1.856, 15.827], [10.217, 7.228, 12.406], [9.064, 10.132, 18.863], [0.06, 5.488, 16.28], [2.703, 0.543, 10.793], [10.128, 8.376, 10.942], [2.247, 5.489, 15.646]]}, "run_times": ["melt and quench of 2 cells with the learned potential PET-MAD, 64 runs (167 atoms): 2,063 to 5,001 s each on 4 vCPUs (AMD EPYC, Intel Xeon).", "r²SCAN relaxation, 128 runs (167 atoms): 434 to 13,799 s each on 16 vCPUs (AMD EPYC, Intel Xeon).", "HSE06 single point, 4 runs (167 atoms): 563 to 1,136 s each on 16 vCPUs (AMD EPYC, Intel Xeon)."]}